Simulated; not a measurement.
{"material": "amorphous SiO₂/largely crystalline HfO₂ with an oxide layer of 75% La and 25% Al", "family": "dipole layers between amorphous silica and largely crystalline hafnia", "design": {"dopant": "La", "codopant": "Al", "share": 25}, "added_cations_1e14_per_cm2": {"Al": 1.81, "La": 5.44}, "method": "Learned potentials made this structure. NEP89 quenched the two films, and PET-MAD relaxed them, and then, with every mass set to 25 u, melted the middle of the stack at 5000 K, held it at 3200 K for 4.5 ps, cooled it to 1400 K in 9 ps and then to 100 K, and relaxed it. r²SCAN at 500 eV (PAW, Γ point, dipole correction) then relaxed it for up to 12 steps, towards 0.12 eV/Å. Atoms tagged 0 stayed where the potentials put them, and those tagged 2 moved as one body. The undoped stacks' and crystalline oxides' values were calculated beforehand in the DFT code, with the same PAW files. A threshold shift is the vacuum step of a blank, which is the same stack with a layer of HfO₂, less this stack's.", "check_against_measurements": "This method missed its check: for six elements, differences between mean shifts were 0.32 V off, where 0.25 was allowed and predicting no change gives 0.44. That supports a large change's direction, and not its size. The other quantities are unchecked. Measured with Al alone, in other stacks: +40 mV for each 10¹⁴/cm² (Suarez-Segovia et al., IEEE Electron Device Letters), and +0.12 V for 0.56 nm of its oxide (Zheng et al., IEEE Transactions on Electron Devices, 2022).", "limits": "There is no silicon channel, gate metal or fixed charge, and the layer was put at the interface by hand. The potentials have no explicit long-range electrostatics. PET-MAD's energies favour large dipoles more than r²SCAN's do, so it probably exaggerates differences between layers. The slab's free faces can set its gap. The melt's height is fixed by an assumed volume for each oxide, which the added thickness mostly repeats.", "note": "This is one small glass. Its step scatters from glass to glass by 0.6 to 1.2 V, depending on the layer, so only the mean of many is a prediction. A state's shares are as the DFT code divides it among the atoms, and another division would give other shares.", "zero_of_the_shifts": "The blank only adds HfO₂ to HfO₂, which should shift nothing, yet its vacuum step lies 0.26 ± 0.05 V from that of the stack with no layer, for an unknown cause. So the zero of these shifts is unsure by about that much, and those from the blank were mostly more negative than the measured ones.", "threshold_shift_of_all_cells_V": {"mean": -0.486, "standard_error": 0.073, "cells": 128, "mean_from_the_stack_with_no_layer": -0.221}, "r2SCAN": {"vacuum_step_hafnia_less_silica_eV": -0.724, "slab_gap_eV": 4.255, "highest_filled_state_shares": {"O": 0.96, "Si": 0.0, "Hf": 0.04, "Al": 0.0, "La": 0.0}, "lowest_empty_state_shares": {"O": 0.4, "Si": 0.0, "Hf": 0.38, "Al": 0.0, "La": 0.21}, "threshold_shift_V": -0.902, "largest_force_left_eV_per_angstrom": 0.233, "dopants": {"Al": {"effective_coordination_number": 3.98, "oxygen_bond_angstrom": 1.763, "share_of_its_oxygens_on_Si": 0.38, "share_of_its_oxygens_on_Hf": 0.62}, "La": {"effective_coordination_number": 5.42, "oxygen_bond_angstrom": 2.429, "share_of_its_oxygens_on_Si": 0.48, "share_of_its_oxygens_on_Hf": 0.69}}, "Si_O_Si_bridges": 41, "oxygens_on_one_Si": 14, "O_O_bonds": 0}, "structure_from_the_learned_potentials": {"cell_angstrom": [10.5, 10.5, 29.0], "elements": "O O O Si O Si Si Si O O O O O O Si O Si Si O O O O O O Si O Si O O Si Si Si O Si O O O Si Si O O O O O O O O Si O O O Si O Si O O O O O O Si O Si O Si O Si O Si O Si O O O O O O O Hf O O O O O O Hf Hf Hf O Hf O Hf O O Hf O O O O O O O O O O Hf O O Hf O O O O Hf O Hf Hf O O O O Hf O Hf O O Hf O O O Hf Hf O O Hf Hf Hf Hf O Hf Hf O O Hf Al O O O O O O O La La Al O La La O La O O La O", "tags": "10100011111111100111100011000101010111110011101110101110000000100111000011211211212212221111122212121121122211221111222221211221111121222221222111111111111111111111", "positions_angstrom": [[4.679, 3.824, 15.368], [4.009, 0.845, 5.701], [1.707, 2.627, 12.069], [4.506, 9.771, 5.816], [3.148, 3.468, 6.168], [2.521, 4.906, 6.765], [3.097, 4.934, 9.722], [9.236, 2.957, 9.185], [3.738, 8.834, 10.875], [2.024, 7.288, 12.109], [10.235, 4.215, 12.115], [9.447, 0.463, 11.754], [3.582, 3.455, 10.116], [9.95, 8.613, 12.932], [5.995, 0.201, 13.729], [4.399, 2.02, 8.061], [7.486, 9.611, 6.007], [4.416, 2.176, 9.653], [5.877, 9.485, 14.833], [3.863, 0.891, 10.452], [6.273, 6.83, 11.466], [7.993, 0.663, 5.866], [10.472, 0.589, 6.25], [8.596, 8.468, 5.593], [6.332, 5.823, 12.774], [6.326, 4.295, 12.086], [9.773, 7.464, 6.149], [3.448, 8.718, 5.105], [9.188, 4.302, 8.278], [4.726, 10.089, 10.86], [3.411, 1.947, 6.764], [6.699, 3.773, 10.578], [0.634, 7.739, 5.259], [0.86, 3.592, 11.104], [2.069, 1.305, 7.422], [5.866, 9.838, 9.744], [3.202, 7.739, 15.89], [10.154, 9.565, 11.576], [2.182, 8.41, 11.008], [8.221, 3.23, 10.434], [2.666, 6.396, 6.057], [0.243, 10.16, 8.646], [9.657, 8.592, 10.335], [6.36, 5.017, 9.582], [1.62, 4.905, 10.408], [9.349, 5.873, 6.076], [5.426, 10.306, 12.293], [10.072, 9.102, 14.483], [1.571, 7.957, 9.54], [8.902, 1.745, 8.144], [5.911, 2.427, 10.194], [9.834, 4.478, 6.79], [4.056, 6.045, 10.387], [8.03, 5.014, 14.957], [0.179, 2.757, 9.876], [1.863, 9.152, 6.945], [10.144, 7.732, 7.726], [6.03, 9.548, 5.234], [9.42, 3.087, 5.984], [0.948, 4.583, 6.939], [9.185, 1.55, 6.544], [3.348, 5.159, 8.122], [5.601, 6.403, 10.022], [7.209, 9.273, 7.57], [2.166, 7.961, 5.831], [5.025, 1.342, 14.443], [0.14, 8.566, 9.027], [7.67, 3.442, 14.727], [1.078, 0.036, 7.306], [4.611, 9.432, 7.414], [5.838, 8.989, 8.368], [5.655, 7.423, 8.757], [1.38, 2.728, 17.693], [0.198, 4.277, 20.277], [1.576, 4.201, 23.843], [0.694, 2.863, 15.003], [7.348, 0.839, 16.607], [4.015, 0.692, 23.893], [0.744, 1.245, 16.279], [7.735, 7.038, 19.192], [1.611, 2.454, 21.886], [4.919, 9.298, 18.419], [1.575, 0.7, 23.839], [6.827, 7.695, 23.844], [0.386, 0.954, 20.102], [5.452, 4.195, 22.37], [0.204, 4.197, 22.367], [8.12, 5.944, 23.467], [5.512, 4.294, 20.122], [5.384, 2.28, 19.444], [5.215, 6.123, 13.883], [1.644, 2.7, 19.713], [2.614, 4.722, 19.48], [4.017, 4.194, 23.894], [5.452, 0.693, 22.371], [9.265, 0.696, 23.895], [0.123, 7.727, 20.293], [1.613, 9.445, 21.885], [5.296, 7.682, 20.272], [9.268, 4.196, 23.893], [7.102, 8.772, 17.276], [2.846, 7.335, 19.642], [9.584, 2.448, 22.077], [7.471, 0.756, 13.926], [1.729, 5.626, 16.7], [8.119, 9.443, 23.469], [9.589, 9.449, 22.08], [4.336, 2.443, 22.08], [3.696, 9.204, 19.931], [9.952, 5.325, 18.174], [6.862, 5.946, 21.884], [9.587, 5.946, 22.074], [2.245, 9.884, 18.791], [0.291, 4.194, 16.666], [7.547, 2.607, 19.125], [6.098, 2.518, 15.721], [8.118, 2.445, 23.47], [4.337, 9.442, 22.077], [6.863, 9.44, 21.886], [6.827, 4.198, 23.84], [1.577, 7.694, 23.837], [1.083, 6.135, 19.44], [1.613, 5.942, 21.881], [8.556, 1.226, 18.145], [8.532, 9.977, 19.311], [4.337, 5.943, 22.077], [0.201, 0.699, 22.37], [5.465, 0.427, 20.257], [10.257, 10.468, 17.505], [3.424, 2.044, 19.582], [6.835, 8.827, 19.292], [0.306, 9.56, 19.26], [9.269, 7.694, 23.89], [4.543, 5.833, 17.489], [0.204, 7.695, 22.365], [5.455, 7.693, 22.37], [2.868, 5.943, 23.466], [2.867, 2.445, 23.468], [4.017, 7.693, 23.894], [4.292, 5.852, 19.375], [2.868, 9.442, 23.468], [6.861, 2.444, 21.887], [6.824, 0.694, 23.84], [3.999, 5.76, 15.461], [1.592, 7.377, 16.471], [2.544, 5.059, 14.23], [0.536, 7.958, 15.159], [5.297, 2.142, 17.49], [8.658, 8.834, 15.205], [10.456, 0.168, 14.635], [1.28, 9.714, 11.43], [2.555, 0.867, 15.679], [8.148, 4.843, 19.916], [8.796, 7.17, 17.061], [7.336, 9.753, 15.826], [7.783, 5.86, 13.559], [2.915, 2.747, 13.98], [9.384, 2.103, 13.236], [9.648, 5.222, 15.239], [4.046, 9.844, 16.419], [7.301, 5.57, 16.259], [0.672, 7.777, 17.912], [0.65, 6.082, 13.245], [9.506, 2.519, 16.967]]}, "structure_after_r2SCAN": {"cell_angstrom": [10.5, 10.5, 29.0], "elements": "O O O Si O Si Si Si O O O O O O Si O Si Si O O O O O O Si O Si O O Si Si Si O Si O O O Si Si O O O O O O O O Si O O O Si O Si O O O O O O Si O Si O Si O Si O Si O Si O O O O O O O Hf O O O O O O Hf Hf Hf O Hf O Hf O O Hf O O O O O O O O O O Hf O O Hf O O O O Hf O Hf Hf O O O O Hf O Hf O O Hf O O O Hf Hf O O Hf Hf Hf Hf O Hf Hf O O Hf Al O O O O O O O La La Al O La La O La O O La O", "tags": "10100011111111100111100011000101010111110011101110101110000000100111000011211211212212221111122212121121122211221111222221211221111121222221222111111111111111111111", "positions_angstrom": [[4.722, 3.862, 15.272], [4.009, 0.845, 5.701], [1.726, 2.83, 12.123], [4.506, 9.771, 5.816], [3.148, 3.468, 6.168], [2.521, 4.906, 6.765], [3.073, 4.941, 9.712], [9.228, 2.956, 9.19], [3.663, 8.808, 10.833], [1.98, 7.25, 12.116], [10.17, 4.31, 12.068], [9.375, 0.471, 11.737], [3.509, 3.441, 10.084], [9.828, 8.616, 12.933], [5.791, 0.3, 13.651], [4.399, 2.02, 8.061], [7.486, 9.611, 6.007], [4.357, 2.168, 9.653], [5.827, 9.609, 14.772], [3.774, 0.864, 10.389], [6.303, 6.843, 11.371], [7.993, 0.663, 5.866], [10.472, 0.589, 6.25], [8.596, 8.468, 5.593], [6.314, 5.857, 12.679], [6.301, 4.309, 12.039], [9.773, 7.464, 6.149], [3.448, 8.718, 5.105], [9.188, 4.302, 8.278], [4.638, 10.066, 10.805], [3.411, 1.947, 6.764], [6.653, 3.756, 10.545], [0.634, 7.739, 5.259], [0.834, 3.69, 11.106], [2.069, 1.305, 7.422], [5.82, 9.841, 9.732], [3.132, 7.7, 16.044], [10.075, 9.563, 11.583], [2.116, 8.385, 11.022], [8.174, 3.206, 10.409], [2.666, 6.396, 6.057], [0.243, 10.16, 8.646], [9.599, 8.608, 10.319], [6.319, 4.973, 9.518], [1.577, 4.96, 10.335], [9.349, 5.873, 6.076], [5.322, 10.275, 12.24], [9.974, 9.121, 14.489], [1.518, 7.944, 9.552], [8.902, 1.745, 8.144], [5.841, 2.406, 10.229], [9.834, 4.478, 6.79], [4.059, 6.018, 10.387], [7.902, 5.168, 14.91], [0.155, 2.774, 9.923], [1.863, 9.152, 6.945], [10.144, 7.732, 7.726], [6.03, 9.548, 5.234], [9.42, 3.087, 5.984], [0.948, 4.583, 6.939], [9.185, 1.55, 6.544], [3.348, 5.159, 8.122], [5.594, 6.374, 9.977], [7.209, 9.273, 7.57], [2.166, 7.961, 5.831], [4.733, 1.346, 14.359], [0.105, 8.573, 9.034], [7.653, 3.568, 14.795], [1.078, 0.036, 7.306], [4.611, 9.432, 7.414], [5.838, 8.989, 8.368], [5.655, 7.423, 8.757], [1.324, 2.782, 17.573], [0.077, 4.159, 20.141], [1.487, 4.101, 23.723], [0.426, 2.938, 14.959], [7.427, 0.9, 16.432], [3.926, 0.592, 23.773], [0.542, 1.287, 16.228], [7.49, 7.102, 19.203], [1.522, 2.354, 21.766], [4.614, 9.337, 18.514], [1.486, 0.601, 23.719], [6.739, 7.595, 23.724], [0.237, 0.894, 20.001], [5.364, 4.095, 22.25], [0.116, 4.098, 22.248], [8.032, 5.844, 23.348], [5.368, 4.169, 20.033], [5.26, 2.179, 19.246], [5.155, 6.163, 13.734], [1.574, 2.595, 19.586], [2.511, 4.562, 19.482], [3.929, 4.094, 23.774], [5.364, 0.593, 22.251], [9.177, 0.597, 23.775], [0.021, 7.606, 20.183], [1.524, 9.346, 21.765], [5.068, 7.585, 20.191], [9.18, 4.096, 23.773], [6.793, 8.908, 17.291], [2.638, 7.169, 19.446], [9.495, 2.349, 21.958], [7.136, 1.17, 13.774], [1.43, 5.699, 17.162], [8.03, 9.344, 23.349], [9.5, 9.349, 21.96], [4.247, 2.344, 21.96], [3.309, 8.978, 19.901], [9.58, 5.297, 18.141], [6.774, 5.846, 21.764], [9.498, 5.846, 21.954], [1.999, 9.766, 18.715], [0.083, 4.227, 16.662], [7.356, 2.631, 18.962], [6.071, 2.438, 15.518], [8.029, 2.346, 23.35], [4.249, 9.343, 21.957], [6.775, 9.34, 21.766], [6.739, 4.098, 23.72], [1.488, 7.594, 23.717], [0.907, 5.974, 19.27], [1.525, 5.842, 21.761], [8.44, 1.212, 18.13], [8.39, 9.928, 19.228], [4.249, 5.844, 21.957], [0.113, 0.599, 22.25], [5.668, 0.443, 20.121], [10.09, 10.511, 17.427], [3.316, 1.799, 19.448], [6.559, 8.92, 19.333], [0.038, 9.47, 19.168], [9.18, 7.594, 23.77], [4.519, 5.693, 17.494], [0.116, 7.595, 22.245], [5.367, 7.593, 22.25], [2.78, 5.843, 23.346], [2.779, 2.345, 23.349], [3.929, 7.593, 23.774], [4.15, 5.724, 19.358], [2.78, 9.342, 23.348], [6.772, 2.344, 21.767], [6.736, 0.594, 23.72], [4.149, 5.834, 15.485], [1.464, 7.386, 16.517], [2.421, 5.212, 14.628], [0.521, 8.017, 15.102], [5.206, 1.909, 17.271], [8.557, 8.87, 15.227], [10.307, 0.206, 14.569], [1.209, 9.682, 11.463], [2.364, 0.903, 15.704], [7.985, 4.8, 19.837], [8.524, 7.226, 17.143], [7.213, 9.76, 15.845], [7.767, 5.899, 13.443], [2.774, 2.859, 14.15], [9.246, 2.19, 13.142], [9.492, 5.416, 15.304], [3.928, 9.937, 16.463], [6.985, 5.836, 16.022], [0.334, 7.884, 17.776], [0.555, 6.142, 13.298], [9.43, 2.595, 17.104]]}, "run_times": ["melt and quench of 2 cells with the learned potential PET-MAD, 64 runs (164 atoms): 2,437 to 4,564 s each on 4 vCPUs (AMD EPYC, Intel Xeon).", "r²SCAN relaxation, 128 runs (164 atoms): 139 to 1,220 s each on 16 vCPUs (AMD EPYC, Intel Xeon).", "HSE06 single point, 4 runs (164 atoms): 522 to 1,167 s each on 16 vCPUs (AMD EPYC, Intel Xeon)."]}